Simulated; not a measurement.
{"formula": "CaLa2B10O19", "space_group": "C2", "property": "surface energy and band edges", "of": {"face": "(1 0 0)", "termination": "B, with O at 0.18 Å beneath it as cut"}, "method": {"name": "r²SCAN on a slab, with HSE06 for the band edges that are marked so", "program": "dft", "known_error": "In our tests on ten faces, ionisation energies were on average 0.4 eV off in HSE06 and 0.8 in r²SCAN, and up to 1.1 and 1.7 too low (MgO), and seven faces' affinities 0.3 and 0.4 eV off on average, and up to 0.9 and 1.2; the surface energy is untested."}, "notes": ["The cut parts groups that share a corner in the crystal, and leaves the bridging O on only one of them. Such a face may bond again in a way that wasn't found, and lie much lower.", "The band edges are the crystal's own, and leave out the face's states in the gap.", "The cut breaks 6.7 B–O (1.38 to 1.45 Å) and 6.7 La–O (2.53 to 2.72 Å) bonds per nm², for the two new faces together.", "The slab is bare and stoichiometric. A learned potential (PET-OMat) chose its cut and starting positions, from which r²SCAN relaxed it, with its middle held. A reconstruction may have been missed.", "The remaining notes are on the crystal's structure and ground state.", "The gap in r²SCAN is typically 20 to 30% too narrow, by our tests."], "caution": "Some of these results are doubtful; see the notes after them.", "structure": {"cell": {"a": 11.046, "b": 6.572, "c": 9.118, "beta": 91.44}, "sites": [["Ca", "2a", 0, -0.0035, 0], ["La", "4c", 0.1625, 0.184, 0.6417], ["B", "4c", 0.0384, 0.5083, 0.3383], ["B", "4c", 0.0663, 0.877, 0.3735], ["B", "4c", 0.1151, 0.7452, 0.7706], ["B", "4c", 0.1726, 0.1973, 0.2916], ["B", "4c", 0.2325, 0.2059, 0.0285], ["O", "2b", 0, 0.9503, 0.5], ["O", "4c", 0.0164, 0.8937, 0.7539], ["O", "4c", 0.0708, 0.3088, 0.366], ["O", "4c", 0.0728, 0.5389, 0.7231], ["O", "4c", 0.1104, 0.6629, 0.3872], ["O", "4c", 0.1451, 0.1838, 0.1354], ["O", "4c", 0.1488, 0.7398, 0.9273], ["O", "4c", 0.1772, 0.997, 0.363], ["O", "4c", 0.1943, 0.1853, 0.8886], ["O", "4c", 0.2164, 0.8092, 0.6809]], "relaxed_in": "r²SCAN", "starting_structure": "a measured one from the Crystallography Open Database", "slab": {"atoms": 96, "thickness_A": 16.6, "surface_cell": {"a": 6.57, "b": 9.12, "gamma": 90.0}}}, "values": {"surface_energy_J_per_m2": 1.16, "ionisation_energy_eV": 7.16, "electron_affinity_eV": 1.79, "ionisation_energy_hse06_eV": 7.92, "electron_affinity_hse06_eV": 0.35, "gap_at_face_eV": 4.87, "filled_surface_states_above_valence_top_eV": 0.5, "tensile_surface_stress_averaged_over_directions_N_per_m": 1.0, "outer_atoms_move_out_from_slab_middle_A": {"B": -0.63}}, "ground_state": {"method": "r²SCAN", "program": "dft", "energy_above_hull_meV_per_atom": 0, "magnetic_order": "none"}, "notes_on_the_results": {"notes": ["Relaxing forms new B–O bonds of 1.39 Å in place of severed ones.", "It moves O atoms by up to 1.4 Å, so the values are of a face that has rearranged, and may no longer end as it was cut.", "The surface stress isn't converged with thickness: a thinner slab gives 1.3 N/m."]}, "run_times": {"this_property": ["The learned potential PET-OMat, first guess at the structure, which DFT may not use (32 atoms): 12 s on 4 vCPUs (AMD EPYC).", "The learned potential PET-OMat, screening and relaxations of candidate slabs, 4 runs (at most 128 atoms): from 3.9 min (1 face) to 24 min (13 faces) on 16 vCPUs (AMD EPYC), summing to 45 min.", "r²SCAN single point, 16 runs: from 17 s (64 atoms, 24 k-points) to 15 min (192 atoms, 45 k-points, cell with vacuum) on 16 vCPUs (AMD EPYC), summing to 45 min.", "r²SCAN single point (32 atoms, 48 k-points): 47 s on 4 vCPUs (AMD EPYC).", "r²SCAN relaxation in a fixed cell, 4 runs (6 k-points, cell with vacuum): from 55 s (64 atoms, 12 steps) to 4.0 min (192 atoms, 7 steps) on 16 vCPUs (AMD EPYC), summing to 7.8 min.", "r²SCAN single point with band energies, 2 runs (cell with vacuum): 2.0 min (96 atoms, 12 k-points, bands at 14 k-points) and 7.7 min (192 atoms, 8 k-points, bands at 17 k-points) on 16 vCPUs (AMD EPYC).", "r²SCAN single point with band energies, 2 runs (32 atoms, bands at 1 k-point): 17 s (18 k-points) and 18 s (24 k-points) on 4 vCPUs (AMD EPYC).", "HSE06 single point with band energies (32 atoms, 18 k-points, bands at 5 k-points): 47 s on 16 vCPUs (AMD EPYC).", "HSE06 single point (128 atoms, 4 k-points, cell with vacuum): 54 min on 32 vCPUs (AMD EPYC).", "HSE06 single point (64 atoms, 4 k-points, cell with vacuum): 13 min on 16 vCPUs (AMD EPYC).", "Together these used 61 vCPU-hours.", "These runs were for 4 cuts of its faces together."]}}